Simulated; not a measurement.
{"formula": "HfNbNiGe2", "space_group": "C2/m", "property": "plasma frequency and Fermi velocity", "method": {"name": "r²SCAN", "program": "The DFT code and BoltzTraP2 26.3.1", "known_error": "In our tests on 28 metals, its plasma frequencies missed the measured ones by 13% in the median and were mostly too high, most of all in the magnets Fe and FeSn, at 1.7 and 2.6 times the measured."}, "notes": ["BoltzTraP2 interpolated the bands from 946 irreducible k-points. The sums over the Fermi surface are at 300 K, without spin–orbit coupling. The plasma frequency is Drude's, unscreened. All electrons are taken to have one mean free path λ, which isn't calculated. Correlations that make electrons heavier are left out."], "structure": {"cell": {"a": 9.646, "b": 3.898, "c": 9.461, "beta": 118.07}, "sites": [["Hf", "4i", 0.0082, 0, 0.1791], ["Nb", "4i", 0.1875, 0, 0.604], ["Ni", "4i", 0.2886, 0, 0.1594], ["Ge", "4i", 0.3468, 0, 0.9353], ["Ge", "4i", 0.4666, 0, 0.6124]], "relaxed_in": "r²SCAN", "starting_structure": "a calculated one from the Open Quantum Materials Database"}, "values": {"plasma_frequency_eV": 2.46, "rms_fermi_velocity_1e5_m_per_s": 2.82, "resistivity_times_mean_free_path_1e-16_ohm_m2": 25.1, "lowest_plasma_frequency_eV": 2.16, "highest_plasma_frequency_eV": 2.81, "resistivity_times_mean_free_path_along_best_axis_1e-16_ohm_m2": 18.7, "resistivity_times_mean_free_path_along_worst_axis_1e-16_ohm_m2": 31.2}, "ground_state": {"method": "r²SCAN", "program": "dft", "energy_above_hull_meV_per_atom": 61, "magnetic_order": "none"}, "notes_on_the_results": {"notes": ["The plasma frequency is 2.81 eV at 7° from c, 2.36 at 7° from the normal to the bc plane and 2.16 along b, with a root mean square of 2.46. On their own k-mesh, these sums have 0.46 states per eV and atom at the Fermi level.", "The resistivity times λ is 18.7 × 10⁻¹⁶ Ω m² at 8° from c, 29.4 at 8° from the normal to the bc plane and 31.2 along b, with a harmonic mean of 25.1."]}, "run_times": {"this_property": ["r²SCAN single point with band energies, 5 runs (10 atoms, 300 k-points): from 14 s (bands at 134 k-points) to 45 s (bands at 946 k-points) on 16 vCPUs (Intel Xeon), summing to 2.5 min.", "BoltzTraP2, band interpolation and Boltzmann transport, 3 runs (10 atoms): from 2 s (5 bands, 134 irreducible k-points) to 5 s (6 bands, 946 irreducible k-points) on 4 vCPUs (AMD EPYC), summing to 10 s.", "Together these used 41 vCPU-minutes."]}}